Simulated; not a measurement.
{"material": "amorphous SiO₂/largely crystalline HfO₂ with an oxide layer of 75% Be and 25% Mg", "family": "dipole layers between amorphous silica and largely crystalline hafnia", "design": {"dopant": "Be", "codopant": "Mg", "share": 25}, "added_cations_1e14_per_cm2": {"Be": 5.44, "Mg": 1.81}, "method": "Learned potentials made this structure. NEP89 quenched the two films, and PET-MAD relaxed them, and then, with every mass set to 25 u, melted the middle of the stack at 5000 K, held it at 3200 K for 4.5 ps, cooled it to 1400 K in 9 ps and then to 100 K, and relaxed it. r²SCAN at 500 eV (PAW, Γ point, dipole correction) then relaxed it for up to 12 steps, towards 0.12 eV/Å. Atoms tagged 0 stayed where the potentials put them, and those tagged 2 moved as one body. The undoped stacks' and crystalline oxides' values were calculated beforehand in the DFT code, with the same PAW files. A threshold shift is the vacuum step of a blank, which is the same stack with a layer of HfO₂, less this stack's.", "check_against_measurements": "This method missed its check: for six elements, differences between mean shifts were 0.32 V off, where 0.25 was allowed and predicting no change gives 0.44. That supports a large change's direction, and not its size. The other quantities are unchecked. No measured shift was compared for Be.", "limits": "There is no silicon channel, gate metal or fixed charge, and the layer was put at the interface by hand. The potentials have no explicit long-range electrostatics. PET-MAD's energies favour large dipoles more than r²SCAN's do, so it probably exaggerates differences between layers. The slab's free faces can set its gap. The melt's height is fixed by an assumed volume for each oxide, which the added thickness mostly repeats.", "note": "This is one small glass. Its step scatters from glass to glass by 0.6 to 1.2 V, depending on the layer, so only the mean of many is a prediction. A state's shares are as the DFT code divides it among the atoms, and another division would give other shares.", "zero_of_the_shifts": "The blank only adds HfO₂ to HfO₂, which should shift nothing, yet its vacuum step lies 0.26 ± 0.05 V from that of the stack with no layer, for an unknown cause. So the zero of these shifts is unsure by about that much, and those from the blank were mostly more negative than the measured ones.", "threshold_shift_of_all_cells_V": {"mean": 0.016, "standard_error": 0.08, "cells": 127, "mean_from_the_stack_with_no_layer": 0.277}, "r2SCAN": {"vacuum_step_hafnia_less_silica_eV": -1.979, "slab_gap_eV": 3.936, "highest_filled_state_shares": {"O": 0.94, "Si": 0.03, "Hf": 0.0, "Be": 0.01, "Mg": 0.01}, "lowest_empty_state_shares": {"O": 0.41, "Si": 0.0, "Hf": 0.59, "Be": 0.0, "Mg": 0.0}, "threshold_shift_V": 0.683, "largest_force_left_eV_per_angstrom": 0.037, "dopants": {"Be": {"effective_coordination_number": 2.97, "oxygen_bond_angstrom": 1.568, "share_of_its_oxygens_on_Si": 0.31, "share_of_its_oxygens_on_Hf": 0.75}, "Mg": {"effective_coordination_number": 3.9, "oxygen_bond_angstrom": 2.053, "share_of_its_oxygens_on_Si": 0.89, "share_of_its_oxygens_on_Hf": 0.33}}, "Si_O_Si_bridges": 42, "oxygens_on_one_Si": 12, "O_O_bonds": 0}, "structure_from_the_learned_potentials": {"cell_angstrom": [10.5, 10.5, 28.0], "elements": "O O Si O O O O Si O O O Si O O O Si O Si Si O O O O O O O Si O Si Si O O O Si O O Si O Si O Si O O O O Si O O Si O Si O O O O Si O O Si O O Si Si O O Si Si O Si Si O O O O Hf O O O O O O O O O Hf Hf O Hf Hf O O Hf O Hf O O O Hf O Hf Hf O O O O O O Hf Hf O O O Hf Hf O O Hf O Hf O O Hf O O O Hf O O O O Hf Hf O Hf O O O Hf O O O O Hf Hf Be Be Be Be O O O O O Be O O Mg Be O Mg", "tags": "1000100110000110010010110010011010101111100110011111001110000100111100112212111222122212111221121121212122212211121212112222122111122211211121211111111111111111", "positions_angstrom": [[6.366, 9.032, 10.046], [10.329, 9.98, 5.599], [3.38, 1.358, 6.302], [6.757, 5.049, 8.496], [0.93, 9.94, 10.023], [6.169, 8.656, 5.799], [4.841, 9.188, 7.981], [3.479, 8.711, 11.983], [2.552, 6.198, 14.381], [3.032, 5.545, 5.374], [8.821, 7.913, 5.675], [7.364, 7.682, 6.342], [7.902, 3.769, 6.527], [8.155, 7.205, 10.489], [9.57, 2.595, 15.25], [0.332, 0.782, 6.417], [10.494, 8.426, 7.707], [4.113, 2.024, 9.335], [10.331, 9.633, 8.796], [9.469, 2.91, 8.523], [10.196, 9.508, 13.955], [4.723, 3.605, 9.123], [5.198, 5.671, 10.681], [5.246, 0.872, 9.632], [10.488, 4.592, 6.819], [1.016, 7.548, 5.408], [10.307, 3.473, 9.78], [3.54, 8.05, 6.036], [9.413, 3.357, 6.962], [4.52, 5.948, 12.138], [1.722, 0.567, 14.55], [0.295, 0.471, 8.021], [2.881, 1.595, 10.347], [10.304, 8.426, 6.077], [3.298, 7.065, 11.816], [1.853, 0.997, 5.982], [1.396, 0.92, 10.636], [5.455, 6.623, 13.221], [2.667, 4.578, 13.959], [8.342, 2.868, 12.872], [1.052, 10.146, 13.379], [9.912, 2.078, 6.095], [6.963, 6.157, 6.039], [6.86, 3.691, 10.82], [0.892, 4.592, 9.294], [3.625, 4.202, 6.14], [1.872, 6.428, 7.539], [1.084, 0.757, 12.214], [7.71, 8.355, 9.461], [3.782, 9.309, 10.498], [5.91, 4.512, 9.796], [2.989, 3.498, 15.152], [3.558, 1.579, 7.909], [3.666, 2.724, 5.45], [6.934, 3.016, 15.07], [5.026, 9.751, 9.515], [1.978, 8.922, 12.702], [4.324, 0.111, 5.835], [2.386, 6.914, 6.056], [5.187, 4.408, 6.507], [7.48, 7.823, 7.942], [8.614, 6.937, 12.053], [4.714, 9.126, 6.38], [2.556, 3.998, 7.363], [3.979, 6.861, 16.652], [8.192, 2.264, 14.37], [8.119, 4.043, 11.805], [7.975, 2.314, 17.621], [6.7, 4.818, 6.884], [1.29, 4.928, 7.775], [9.419, 4.192, 10.873], [8.856, 9.52, 9.412], [6.424, 5.693, 22.562], [1.174, 8.447, 20.801], [6.557, 3.567, 16.894], [1.166, 5.719, 20.61], [7.799, 8.029, 13.02], [1.238, 4.114, 13.442], [9.142, 7.433, 15.815], [4.678, 8.449, 20.79], [4.676, 0.474, 20.604], [6.424, 0.443, 22.557], [7.946, 0.671, 14.275], [2.921, 5.694, 22.556], [9.926, 9.567, 21.099], [8.172, 1.73, 22.194], [4.775, 4.496, 16.886], [8.173, 6.979, 22.192], [1.391, 0.862, 18.43], [6.233, 8.75, 14.826], [1.253, 9.864, 16.913], [4.674, 1.732, 22.188], [4.672, 3.198, 20.799], [4.546, 0.534, 18.473], [0.193, 5.098, 16.63], [9.924, 8.132, 22.626], [8.2, 5.023, 16.827], [8.409, 0.525, 18.458], [6.422, 8.134, 22.613], [4.533, 5.89, 18.341], [4.674, 6.984, 22.183], [10.162, 7.006, 12.245], [6.422, 2.884, 22.623], [3.002, 1.942, 18.953], [1.17, 3.195, 20.798], [9.921, 5.69, 22.562], [8.18, 8.444, 20.801], [10.131, 8.564, 17.216], [9.919, 4.314, 21.092], [9.92, 2.882, 22.619], [6.4, 7.239, 18.348], [9.917, 4.521, 18.977], [7.996, 6.032, 18.608], [2.92, 4.315, 21.092], [9.957, 9.728, 18.95], [2.927, 8.133, 22.613], [2.932, 8.475, 17.462], [9.927, 0.441, 22.57], [3.314, 3.002, 17.11], [2.921, 7.065, 18.932], [2.921, 2.883, 22.618], [2.927, 9.566, 21.088], [8.179, 0.468, 20.614], [4.675, 5.719, 20.606], [9.738, 7.083, 18.565], [1.172, 1.73, 22.19], [2.928, 0.442, 22.555], [10.079, 1.734, 18.661], [4.581, 9.209, 13.014], [6.59, 10.004, 18.926], [9.856, 3.278, 17.259], [6.424, 4.315, 21.093], [8.17, 3.19, 20.799], [1.171, 6.981, 22.19], [1.24, 2.51, 16.972], [2.785, 4.566, 18.549], [8.171, 5.718, 20.61], [1.08, 5.879, 18.408], [4.831, 9.271, 17.496], [2.828, 9.841, 19.019], [1.169, 0.472, 20.61], [8.577, 9.894, 16.727], [6.43, 9.567, 21.088], [8.272, 9.283, 14.673], [6.083, 8.729, 18.11], [9.428, 5.92, 16.131], [6.304, 7.823, 13.523], [4.718, 9.104, 14.55], [3.801, 4.625, 12.753], [1.264, 7.359, 17.019], [5.284, 2.128, 17.56], [7.955, 5.495, 12.487], [6.452, 4.638, 18.904], [3.33, 7.148, 15.288], [3.236, 0.818, 16.762], [3.295, 8.845, 15.327], [1.401, 6.865, 12.831], [2.401, 10.42, 15.755], [0.418, 2.125, 10.314], [1.056, 2.526, 14.638]]}, "structure_after_r2SCAN": {"cell_angstrom": [10.5, 10.5, 28.0], "elements": "O O Si O O O O Si O O O Si O O O Si O Si Si O O O O O O O Si O Si Si O O O Si O O Si O Si O Si O O O O Si O O Si O Si O O O O Si O O Si O O Si Si O O Si Si O Si Si O O O O Hf O O O O O O O O O Hf Hf O Hf Hf O O Hf O Hf O O O Hf O Hf Hf O O O O O O Hf Hf O O O Hf Hf O O Hf O Hf O O Hf O O O Hf O O O O Hf Hf O Hf O O O Hf O O O O Hf Hf Be Be Be Be O O O O O Be O O Mg Be O Mg", "tags": "1000100110000110010010110010011010101111100110011111001110000100111100112212111222122212111221121121212122212211121212112222122111122211211121211111111111111111", "positions_angstrom": [[6.391, 9.01, 10.049], [10.329, 9.98, 5.599], [3.38, 1.358, 6.302], [6.757, 5.049, 8.496], [0.925, 9.934, 10.026], [6.169, 8.656, 5.799], [4.841, 9.188, 7.981], [3.617, 8.711, 11.928], [2.831, 6.16, 14.311], [3.032, 5.545, 5.374], [8.821, 7.913, 5.675], [7.364, 7.682, 6.342], [7.902, 3.769, 6.527], [8.26, 7.198, 10.452], [9.909, 2.546, 15.073], [0.332, 0.782, 6.417], [10.494, 8.426, 7.707], [4.119, 2.017, 9.331], [10.331, 9.633, 8.796], [9.469, 2.91, 8.523], [10.5, 9.407, 14.073], [4.723, 3.605, 9.123], [5.364, 5.729, 10.639], [5.267, 0.874, 9.616], [10.488, 4.592, 6.819], [1.016, 7.548, 5.408], [10.335, 3.457, 9.759], [3.54, 8.05, 6.036], [9.413, 3.357, 6.962], [4.725, 5.984, 12.104], [2.06, 0.527, 14.44], [0.295, 0.471, 8.021], [2.881, 1.592, 10.347], [10.304, 8.426, 6.077], [3.479, 7.056, 11.789], [1.853, 0.997, 5.982], [1.396, 0.91, 10.638], [5.617, 6.689, 13.213], [2.953, 4.558, 13.87], [8.553, 2.819, 12.728], [1.27, 10.093, 13.368], [9.912, 2.078, 6.095], [6.963, 6.157, 6.039], [6.881, 3.647, 10.814], [0.946, 4.549, 9.292], [3.625, 4.202, 6.14], [1.872, 6.428, 7.539], [1.102, 0.714, 12.224], [7.738, 8.348, 9.453], [3.802, 9.302, 10.433], [5.944, 4.485, 9.782], [3.271, 3.444, 15.022], [3.558, 1.579, 7.909], [3.666, 2.724, 5.45], [7.263, 2.946, 14.955], [5.067, 9.75, 9.495], [2.124, 8.873, 12.644], [4.324, 0.111, 5.835], [2.386, 6.914, 6.056], [5.187, 4.408, 6.507], [7.48, 7.823, 7.942], [8.787, 6.86, 11.977], [4.714, 9.126, 6.38], [2.556, 3.998, 7.363], [4.378, 6.786, 16.487], [8.511, 2.217, 14.228], [8.178, 4.021, 11.736], [8.355, 2.211, 17.464], [6.7, 4.818, 6.884], [1.29, 4.928, 7.775], [9.428, 4.263, 10.768], [8.852, 9.542, 9.397], [6.821, 5.615, 22.4], [1.571, 8.369, 20.639], [6.932, 3.487, 16.782], [1.562, 5.641, 20.448], [8.062, 7.973, 12.98], [1.524, 4.136, 13.312], [9.453, 7.304, 15.737], [5.075, 8.371, 20.627], [5.073, 0.396, 20.442], [6.821, 0.365, 22.395], [8.28, 0.621, 14.142], [3.318, 5.616, 22.394], [10.324, 9.489, 20.937], [8.569, 1.652, 22.032], [5.145, 4.403, 16.734], [8.57, 6.9, 22.029], [1.755, 0.788, 18.293], [6.475, 8.788, 14.705], [1.628, 9.81, 16.771], [5.071, 1.653, 22.026], [5.07, 3.119, 20.637], [4.931, 0.453, 18.312], [0.582, 5.006, 16.475], [10.321, 8.053, 22.464], [8.598, 4.904, 16.687], [8.791, 0.442, 18.323], [6.819, 8.056, 22.451], [4.926, 5.821, 18.169], [5.07, 6.906, 22.021], [10.341, 6.884, 12.147], [6.818, 2.806, 22.461], [3.38, 1.858, 18.798], [1.567, 3.116, 20.636], [10.318, 5.612, 22.4], [8.577, 8.366, 20.639], [10.512, 8.479, 17.038], [10.316, 4.235, 20.929], [10.317, 2.804, 22.457], [6.798, 7.167, 18.191], [10.308, 4.445, 18.819], [8.405, 5.966, 18.441], [3.317, 4.237, 20.929], [10.355, 9.656, 18.782], [3.324, 8.055, 22.45], [3.315, 8.402, 17.314], [10.324, 0.363, 22.408], [3.679, 2.918, 16.963], [3.32, 6.984, 18.776], [3.318, 2.805, 22.456], [3.324, 9.488, 20.926], [8.576, 0.39, 20.451], [5.072, 5.64, 20.444], [10.142, 7.016, 18.427], [1.569, 1.652, 22.028], [3.325, 0.364, 22.393], [10.445, 1.665, 18.537], [4.734, 9.293, 12.889], [6.972, 9.923, 18.778], [10.228, 3.187, 17.115], [6.821, 4.237, 20.931], [8.567, 3.112, 20.637], [1.568, 6.902, 22.028], [1.601, 2.413, 16.833], [3.17, 4.484, 18.404], [8.568, 5.64, 20.448], [1.47, 5.798, 18.244], [5.208, 9.177, 17.358], [3.209, 9.765, 18.864], [1.566, 0.394, 20.448], [8.886, 9.782, 16.624], [6.827, 9.488, 20.926], [8.524, 9.253, 14.61], [6.481, 8.656, 17.944], [9.799, 5.805, 15.989], [6.598, 7.777, 13.501], [4.972, 9.129, 14.392], [4.1, 4.606, 12.687], [1.644, 7.286, 16.869], [5.664, 2.048, 17.427], [8.04, 5.464, 12.452], [6.853, 4.572, 18.747], [3.713, 7.097, 15.134], [3.642, 0.746, 16.598], [3.613, 8.782, 15.202], [1.578, 6.75, 12.77], [2.748, 10.371, 15.636], [0.4, 2.117, 10.365], [1.378, 2.485, 14.445]]}, "run_times": ["melt and quench of 2 cells with the learned potential PET-MAD, 64 runs (160 atoms): 1,995 to 9,053 s each on 4 vCPUs (AMD EPYC, Intel Xeon).", "r²SCAN relaxation, 128 runs (160 atoms): 138 to 1,126 s each on 16 vCPUs (AMD EPYC, Intel Xeon).", "HSE06 single point, 4 runs (160 atoms): 583 to 738 s each on 16 vCPUs (Intel Xeon)."]}